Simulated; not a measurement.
{"formula": "LiGaBr4", "space_group": "P2_1/c", "property": "Seebeck coefficient against doping and temperature", "of": {"carriers": "electrons"}, "method": {"name": "Boltzmann equation at a constant relaxation time, on r²SCAN's bands with spin–orbit coupling and without rVV10", "program": "The DFT code and BoltzTraP2 26.3.1", "known_error": "In our only tests with gaps over 1 eV in r²SCAN, on three oxides and TiCoSb, whose gaps reach 2.2 eV, it fell short of all 14 measured coefficients, typically by a third. Our checks add no k-points between the lines that a note describes, so a value can occasionally be off by several times what they show, above all where many bands cross near an edge, as in a supercell."}, "notes": ["Each mass is that of one parabolic band with as many electrons and the same conductivity or Seebeck coefficient.", "The values without an axis are for grains of all orientations side by side. In so low a symmetry the axes are the conductivity's principal ones, which are found anew at each doping and temperature.", "While one sign of carrier conducts, the coefficient depends on how the relaxation time changes with energy, and not on its length. The second set of values has scattering in proportion to the density of states, which in doped crystals missed measurements by more, nearly always falling short, and sometimes had the wrong sign.", "The highest power factor is sought among the dopings of 10¹⁷ to 10²¹ per cm³ that give the coefficient the carriers' own sign, and leave the Fermi level within 0.5 eV of the gap.", "Doping only moves the Fermi level in the static crystal's bands, which is crude at 10²¹ per cm³. Phonon drag and polarons are left out, and whether the crystal can be so doped or so heated isn't calculated.", "The remaining notes are on the crystal's structure and ground state.", "The gap of a halide in r²SCAN+rVV10 is typically 25 to 35% too narrow, by our tests."], "structure": {"cell": {"a": 7.38, "b": 6.736, "c": 13.48, "beta": 92.85}, "sites": [["Li", "4e", 0.1482, 0.0088, 0.3733], ["Ga", "4e", 0.2984, 0.1772, 0.5998], ["Br", "4e", 0.0632, 0.1745, 0.187], ["Br", "4e", 0.1892, 0.6474, 0.067], ["Br", "4e", 0.3122, 0.1726, 0.945], ["Br", "4e", 0.4315, 0.6867, 0.8052]], "relaxed_in": "r²SCAN+rVV10", "starting_structure": "a calculated one from the Materials Project"}, "values": {"net_doping_per_cm3": [1e+18, 1e+19, 1e+20, 1e+21], "seebeck_coefficient_microvolt_per_K": {"300 K": [-430, -238, -86, -46], "600 K": [-538, -342, -168, -77], "900 K": [-621, -424, -238, -104]}, "seebeck_coefficient_with_scattering_by_density_of_states_microvolt_per_K": {"300 K": [-375, -185, -36, 50], "600 K": [-466, -270, -89, 36], "900 K": [-533, -336, -146, 9]}, "seebeck_coefficient_by_axis_microvolt_per_K": {"best conducting": {"300 K": [-435, -244, -95, -68], "600 K": [-560, -364, -195, -102], "900 K": [-652, -456, -271, -128]}, "second": {"300 K": [-425, -233, -76, 34], "600 K": [-514, -318, -134, 21], "900 K": [-574, -376, -184, -9]}, "third": {"300 K": [-426, -233, -76, 58], "600 K": [-512, -316, -130, 33], "900 K": [-570, -372, -180, -3]}}, "conductivity_over_relaxation_time_1e18_per_ohm_m_s": {"300 K": [0.044, 0.43, 3.6, 13], "600 K": [0.033, 0.32, 2.7, 12], "900 K": [0.021, 0.21, 1.9, 11]}, "conductivity_over_relaxation_time_by_axis_1e18_per_ohm_m_s": {"best conducting": {"300 K": [0.064, 0.63, 5.7, 32], "600 K": [0.052, 0.52, 4.7, 29], "900 K": [0.039, 0.39, 3.6, 26]}, "second": {"300 K": [0.034, 0.33, 2.6, 4.3], "600 K": [0.023, 0.22, 1.8, 3.9], "900 K": [0.013, 0.12, 1.0, 3.3]}, "third": {"300 K": [0.034, 0.33, 2.6, 3.6], "600 K": [0.023, 0.22, 1.7, 3.5], "900 K": [0.012, 0.12, 1.0, 3.0]}}, "fermi_level_above_the_conduction_band_bottom_eV": {"300 K": [-0.06, 0.0, 0.11, 0.28], "600 K": [-0.2, -0.07, 0.07, 0.26], "900 K": [-0.37, -0.19, 0.0, 0.23]}, "conductivity_mass_in_electron_masses": {"300 K": [0.65, 0.66, 0.78, 2.1], "600 K": [0.86, 0.88, 1.0, 2.3], "900 K": [1.3, 1.3, 1.5, 2.6]}, "seebeck_mass_in_electron_masses": {"300 K": [0.61, 0.62, 0.65, 1.6], "600 K": [0.71, 0.71, 0.78, 1.3], "900 K": [0.9, 0.9, 0.96, 1.3]}, "highest_power_factor_over_relaxation_time_1e10_W_per_m_K2_s": {"300 K": 3.0, "600 K": 7.9, "900 K": 13}, "doping_at_that_power_factor_per_cm3": {"300 K": 4e+19, "600 K": 2e+20, "900 K": 4e+20}, "seebeck_coefficient_at_that_power_factor_microvolt_per_K": {"300 K": -140, "600 K": -140, "900 K": -152}, "gap_of_these_bands_eV": 3.87}, "ground_state": {"method": "r²SCAN+rVV10", "program": "dft", "energy_above_hull_meV_per_atom": 0, "magnetic_order": "none"}, "notes_on_the_results": {"notes": ["The bands have a gap of 3.87 eV, against a gap of 4.01 eV without spin–orbit coupling.", "The sums count the calculated bands' states within 1.2 eV of the band edges, with BoltzTraP2's limit on the Fermi function's argument (fd._FD_XMAX) set to 60. For the second set, our script finds the mean squared velocity at each energy in bins of 0.005 meV, on up to eight randomly shifted k-meshes.", "BoltzTraP2 interpolated the bands from 328 k-points that symmetry leaves distinct, and misses further points near the edges by about 2 meV. The crystal's lattice planes lie up to 13.5 Å apart, so each k-point near a band edge was put on a line of 16 across the zone, at right angles to those planes. As a check, the sums were repeated with lines of half as many, and with a Fourier series that is smoother from one line to the next, each time with other random shifts. That changes the given tables of Seebeck coefficients and conductivities by 5% or less, with a coefficient's size taken as at least 86 μV/K and at most 500."]}, "run_times": {"this_property": ["r²SCAN single point (24 atoms, 18 k-points): 14 s on 4 vCPUs (AMD EPYC).", "r²SCAN single point (24 atoms, 60 k-points): 12 s on 16 vCPUs (AMD EPYC).", "r²SCAN single point with band energies, 4 runs (24 atoms, 18 k-points): from 7 s (bands at 10 k-points) to 17 s (bands at 66 k-points) on 16 vCPUs (AMD EPYC), summing to 42 s.", "r²SCAN+SOC single point with band energies, 3 runs (24 atoms, 18 k-points): from 28 s (bands at 18 k-points) to 55 s (bands at 22 k-points) on 16 vCPUs, summing to 2.0 min.", "r²SCAN+SOC single point with band energies, 2 runs (24 atoms, 18 k-points): 2.4 min (bands at 137 k-points) and 9.7 min (bands at 136 k-points) on 16 vCPUs (Intel Xeon).", "BoltzTraP2, band interpolation and Boltzmann transport, 3 runs (24 atoms, 24 bands): from 13 s (166 irreducible k-points) to 18 s (328 irreducible k-points) on 4 vCPUs (AMD EPYC), summing to 47 s.", "Together these used 4.1 vCPU-hours."]}}